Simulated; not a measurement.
{"step": "N2H4* → NH2NH* + H*", "covered_by": "NH*, 10 in the cell, or 9.1 a nm²", "face": "Ir(211)", "about": "Part of a network of reactions for the thermal atomic layer deposition of Ir on itself. The slab was cut from the crystal at rev-vdW-DF2's lattice (a = 3.859 Å), and is 8.5 Å thick, with its lowest 50% of atoms held. It has (111) terraces three atoms wide, between (100) steps. In rev-vdW-DF2's tests of this slab with Cl, CO and an adatom, a finer k-mesh than the energies' moved an energy of adsorption by up to 0.008 eV (0.4%), a wider cell (where the site was the same) by 0.009 eV (0.5%), and more held layers by 0.02 eV (1.2%), where the percentages are of those energies' mean size.", "method": "Plane-wave PAW DFT in our DFT code. rev-vdW-DF2 made the structures and vibrations, from starts that learned potentials proposed, and r²SCAN+rVV10, optB88-vdW and RPBE are single points on those structures. optB88-vdW is close kin to rev-vdW-DF2, so their agreement shows little. RPBE has no dispersion, so it binds large fragments too weakly, to the slab and to each other. A star marks what is adsorbed. Energies are electronic, with no zero-point energy unless they say so. PET-MAD ran with D3 dispersion. The slab is Ir72, with its lowest 36 atoms held, in a cell of 1.09 nm² by 25 Å, with a dipole correction. Its k-mesh is 2×2 shifted for structures and 3×3 shifted for energies, which are extrapolated from a Gaussian smearing of 0.2 eV. Each energy had a search for lower electronic states. rev-vdW-DF2's also tested for a magnet, and the other methods have spin only where it found one. In a bond or a structure the slab's atoms are marked (s) and the layer's (l), and z is from the slab's highest atom under the layer alone. Atoms count as bonded within 1.22 times the sum of their covalent radii plus 0.1 Å, and hollows of different stacking aren't told apart. Wavenumbers are with the slab held still, so by the reduced mass the stretch of a bond to one of its atoms is too low, by up to about half where that atom is much the lighter. The layer is held still too, so the stretch of a heavy atom's bond to one of its light atoms can be several times too low. The layer's copies are spectators, and whatever the equation names is added to them. Every structure has that same count, which stay whole on the slab but are arranged anew, and its energy is taken against the layer alone, as its own search arranged it, which needn't be the lowest way. What is added can squeeze the spectators into the rest of a small cell, which can cost more than on a wide face at this coverage. Only a metal atom that is added, bare or in a complex, may bond to spectators, and not if one of its ligands is their like. Any other bond to one counts as another species, and so as another step. Whether such a layer would form, or last at a process's temperature, isn't tested here. Each reactant and product is at its lowest found, in a cell of its own with the whole layer.", "the_layer_alone_in_rev-vdW-DF2": {"copies_by_their_bonds": {"N to 3 Ir": 5, "N to 2 Ir": 5}}, "search": "The learned potential PET-MAD began 18 scans and 40 guesses with the bonds half made, tried tops in 64 further arrangements of the spectators, and refined the lowest. DFT tried 3 of its lowest paths, and a lower one may exist. Moves between sites, of the spectators too, are taken to be faster than the step.", "known_errors": ["Against 15 barriers of small molecules on Ru, Rh, Ir and NiAl, derived from measurements (three are those of functionals that match molecular beams, one of them RPBE), the mean absolute error was 0.41 eV (46% of the mean size) in rev-vdW-DF2, 0.50 (55%) in r²SCAN+rVV10, 0.35 (39%) in optB88-vdW and 0.16 (18%) in RPBE. On average rev-vdW-DF2 put the 7 from the gas 0.56 eV (77%) too low, the 5 splittings on the surface 0.29 eV (31%) too low and the 3 recombinations 0.28 eV (22%) too high. In rev-vdW-DF2, 29 differences between them of over 0.2 eV (0.87 on average) were 58% off, and 86% had the right sign. So rev-vdW-DF2 missed our pass mark (0.2 eV and 25%, with differences under 50% off and 85% right in sign). RPBE met it. Trends between faces are barely tested. No measured case had a halogen, a precursor or a large ligand, or was on Mo or a silicide.", "That check is of clean faces. Among spectators only two values were checked, water's binding among O on Ru and CO's barrier to burning among O on Rh (with 0.44 of a layer, against the measured 0.5), and the mean absolute error was 0.18 eV (20% of the mean size) in rev-vdW-DF2, 0.33 (37%) in r²SCAN+rVV10, 0.18 (21%) in optB88-vdW and 0.27 (30%) in RPBE. These are too few for a pass.", "A lower arrangement may exist. A fragment that is no step's reactant has seldom had such a start.", "Of 161 random states and tops on covered faces, a search twice as long from another seed found one lower by over 0.1 eV for 29 (18%), by 1.12 eV at most, and only a higher one for 25. It found one for 1 of the 2 that had none.", "In 14 random cases with no spin in the narrower cells, VASP's r²SCAN+rVV10 gave the saddles' heights over their two ends within 0.008 eV of this program's on average (1.0% of their mean size), and 0.04 eV at worst."], "outcome": "The top is a saddle that was converged on DFT's forces, with a negative curvature along its mode. DFT relaxations from its two sides gave the structures before and after it. Those could stop at 0.05 eV/Å, so either may be a shelf and no true minimum.", "top_above_the_reactants_eV": {"covered": {"rev-vdW-DF2": 1.34, "r²SCAN+rVV10": 1.48, "optB88-vdW": 1.33, "RPBE": 1.23, "range": "0.25 eV, 19% of their mean size (0.15 eV without RPBE)"}, "clean": {"rev-vdW-DF2": 0.66, "r²SCAN+rVV10": 0.7, "optB88-vdW": 0.7, "RPBE": 0.75}}, "top_above_the_free_molecule_eV": {"covered": {"rev-vdW-DF2": 0.09, "r²SCAN+rVV10": -0.02, "optB88-vdW": 0.08, "RPBE": 1.03, "range": "1.05 eV, 344% of their mean size (0.11 eV without RPBE)", "signs": "too near zero to tell"}, "clean": {"rev-vdW-DF2": -1.42, "r²SCAN+rVV10": -1.64, "optB88-vdW": -1.31, "RPBE": -0.48}}, "top_above_the_products_eV": {"covered": {"rev-vdW-DF2": 0.94, "r²SCAN+rVV10": 1.17, "optB88-vdW": 0.91, "RPBE": 0.81, "range": "0.36 eV, 38% of their mean size (0.26 eV without RPBE)"}, "clean": {"rev-vdW-DF2": 1.19, "r²SCAN+rVV10": 1.33, "optB88-vdW": 1.18, "RPBE": 1.14}}, "reaction_energy_eV": {"covered": {"rev-vdW-DF2": 0.39, "r²SCAN+rVV10": 0.31, "optB88-vdW": 0.42, "RPBE": 0.42, "range": "0.11 eV, 29% of their mean size (0.11 eV without RPBE)", "signs": "agree"}, "clean": {"rev-vdW-DF2": -0.53, "r²SCAN+rVV10": -0.63, "optB88-vdW": -0.48, "RPBE": -0.38}}, "rise_of_the_top_from_the_clean_face_eV": {"rev-vdW-DF2": 1.51, "r²SCAN+rVV10": 1.62, "optB88-vdW": 1.39, "RPBE": 1.51, "range": "0.23 eV, 15% of their mean size (0.23 eV without RPBE)", "signs": "agree"}, "rates": {"about": "By transition-state theory, at kT/h over the highest in free energy of the top and the two sides, with no tunnelling, diffusion or count of equivalent paths. Where two fragments meet, a constant is per site, and is to be multiplied by both coverages. The adsorbate's atoms vibrate harmonically on a rigid slab, with imaginary modes and those under 50 cm⁻¹ raised to that, which understates the entropy of what is loosely bound. They leave out the layer's own vibrations and the entropy of its arrangements.", "°C": [200, 300, 400], "forward": {"rev-vdW-DF2_zero_point_change_to_the_top_eV": -0.26, "rev-vdW-DF2_prefactor_over_the_top_at_300_°C_per_s": "1.7e+13", "log10_rate_constant_per_s": {"rev-vdW-DF2": [1.6, 3.8, 5.3], "r²SCAN+rVV10": [0.1, 2.5, 4.2], "optB88-vdW": [1.7, 3.8, 5.3], "RPBE": [2.8, 4.7, 6.1], "range": [2.7, 2.2, 1.9], "range_without_RPBE": [1.6, 1.3, 1.1]}}, "backward": {"rev-vdW-DF2_zero_point_change_to_the_top_eV": -0.1, "rev-vdW-DF2_prefactor_over_the_top_at_300_°C_per_s": "2.8e+13", "log10_rate_constant_per_s": {"rev-vdW-DF2": [4.4, 6.0, 7.2], "r²SCAN+rVV10": [2.0, 4.1, 5.6], "optB88-vdW": [4.8, 6.4, 7.5], "RPBE": [5.8, 7.2, 8.2], "range": [3.8, 3.1, 2.6], "range_without_RPBE": [2.8, 2.3, 1.9]}}, "from_the_gas": {"about": "Of an ideal gas that is trapped at every collision, and then either leaves or takes this step, on 15 sites a nm². It assumes a free way to where the path begins, which may be a ready hole in the layer, so the real chance may be orders of magnitude lower.", "collisions_per_site_and_s_at_10_Pa": [14000.0, 13000.0, 12000.0], "log10_chance_per_collision_if_the_way_in_is_free": {"rev-vdW-DF2": [-3.4, -3.3, -3.3], "r²SCAN+rVV10": [-2.1, -2.3, -2.4], "optB88-vdW": [-3.2, -3.2, -3.1], "RPBE": [-13.4, -11.6, -10.3], "range": [11.3, 9.3, 7.9], "range_without_RPBE": [1.3, 1.0, 0.9]}}}, "in_rev-vdW-DF2": {"apart": {"N2H4*": "N to 1 Ir", "H*": "H to 2 Ir", "NH2NH*": "N to 2 Ir"}, "along_the_path": {"before": {"eV_against_the_top_on_the_structures_mesh": -1.28, "parting_N4–H6_Å": 1.03, "bonded": "N to 1 Ir"}, "top": {"eV_against_the_top_on_the_structures_mesh": 0.0, "parting_N4–H6_Å": 1.71, "bonded": "N to 1 Ir; H to 1 Ir"}, "after": {"eV_against_the_top_on_the_structures_mesh": -0.33, "parting_N4–H6_Å": 2.58, "bonded": "N to 1 Ir; H to 2 Ir"}}, "at_the_top": {"bonds_to_the_slab_Å": {"N4–Ir(s)": [2.07], "H6–Ir(s)": [1.71]}, "own_bonds_Å": {"N1–H2": 1.03, "N1–H3": 1.03, "N1–N4": 1.4, "N4–H5": 1.03}, "bader_charge_e": -0.03, "bader_charges_e": {"N1": -0.64, "H2": 0.38, "H3": 0.34, "N4": -0.59, "H5": 0.37, "H6": 0.12}, "work_function_eV": {"the_layer_alone": 3.67, "with_it": 3.88}, "wavenumbers_cm-1": "626i 78 141 229 279 328 435 606 744 855 1094 1181 1190 1393 1601 3244 3328 3351", "to_the_nearest_spectators_Å": ["H3–H(l) 2.41", "H2–N(l) 2.43", "H5–H(l) 2.56"], "structure_Å": "N1 0.00 0.00 2.16; H2 1.00 -0.15 1.97; H3 -0.11 0.95 2.53; N4 -0.71 -0.16 0.96; H5 -1.70 0.01 1.14; H6 -0.66 -1.61 0.06; Ir(s) -0.14 0.62 -0.88; Ir(s) -0.50 -1.92 -1.61; H(l) 1.55 2.66 2.17; N(l) 3.29 0.46 1.44; H(l) -2.45 -2.22 2.15"}}, "doubts": ["The barrier to getting through the layer from the gas has no estimate here, and may be what limits this step."], "run_times": ["a search for a fragment's layers with the learned potential PET-MAD (120 atoms): 3,368 s on 16 vCPUs (AMD EPYC).", "anneals by molecular dynamics, and relaxations with a learned potential, and not DFT (92 atoms): 101 s on one shared H100.", "relaxations with a learned potential, and not DFT (92 atoms): 2 s on one shared H100.", "rev-vdW-DF2 relaxation of a slab in our DFT code, 5 runs (92 atoms): 107 to 248 s each on 16 vCPUs (AMD EPYC, Intel Xeon).", "rev-vdW-DF2 single point on a slab in our DFT code, with a search for lower electronic states, 3 runs (92 to 98 atoms): 28 to 496 s each on 16 vCPUs (AMD EPYC, Intel Xeon).", "a search for a fragment's poses with the learned potential PET-MAD (78 atoms): 273 s on 16 vCPUs (Intel Xeon).", "a search for a step's saddles with the learned potential PET-MAD, 2 runs (78 to 98 atoms): 716 to 1,490 s each on 16 vCPUs (AMD EPYC, Intel Xeon).", "a search for a fragment's poses among spectators with the learned potential PET-MAD (98 atoms): 414 s on 16 vCPUs (AMD EPYC).", "rev-vdW-DF2 search for a saddle and its ends in our DFT code, with the learned potential PET-MAD choosing the steps (98 atoms): 875 s on 16 vCPUs (AMD EPYC).", "r²SCAN+rVV10 single point on a slab in our DFT code, with a search for lower electronic states, 2 runs (92 to 98 atoms): 184 to 278 s each on 16 vCPUs (AMD EPYC).", "optB88-vdW single point on a slab in our DFT code, with a search for lower electronic states, 2 runs (92 to 98 atoms): 80 to 121 s each on 16 vCPUs (AMD EPYC, Intel Xeon).", "RPBE single point on a slab in our DFT code, with a search for lower electronic states, 2 runs (92 to 98 atoms): 33 to 103 s each on 16 vCPUs (AMD EPYC, Intel Xeon).", "rev-vdW-DF2 force constants of an adsorbate by finite differences in our DFT code (98 atoms): 581 s on 16 vCPUs (AMD EPYC)."]}